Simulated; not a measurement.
{"formula": "TaCo4Rh", "space_group": "F-43m", "property": "magnetic moments under pressure", "method": {"name": "r²SCAN, from cells of slightly less and more volume with the shape and atoms relaxed, at 0 K", "program": "dft", "known_error": "In our tests of r²SCAN on three strongly magnetic metals, the net moment's fall with pressure was within 12% of the measured one in two of them, but three times too small in YFe₂, and in 29 crystals whose d ln m/d ln V was 1 or more, another meta-GGA found no magnetic order in half, and typically differed by a factor of two in the rest."}, "notes": ["The values leave out spin–orbit coupling.", "The remaining notes are on the crystal's structure and ground state.", "r²SCAN puts the magnetic metals Cr, Fe and Co too low in energy beside many of their compounds, so one that has been made can seem unstable, most of all where that element is among its competing phases.", "r²SCAN can give a metal moments that are too large, or that the real one lacks, and can choose the wrong order."], "values": {"log_moment_slope_with_log_volume": 0.99, "hydrostatic_bulk_modulus_GPa": 229}, "structure": {"cell": {"a": 6.66}, "sites": [["Ta", "4a", 0, 0, 0], ["Co", "16e", 0.6249, 0.6249, 0.6249], ["Rh", "4c", 0.25, 0.25, 0.25]], "relaxed_in": "r²SCAN", "starting_structure": "a calculated one from the Alexandria database"}, "ground_state": {"method": "r²SCAN", "program": "dft", "energy_above_hull_meV_per_atom": 24, "magnetic_order": "ferromagnetic"}, "notes_on_the_results": {"notes": ["With 2% less and more volume (steps of 0.02 in ln V), and the shape and atoms relaxed, in the same magnetic order, the pressure changes by +4.75 and −4.43 GPa, which is a bulk modulus of 229 GPa.", "The integral of the spin density's size, which is 1.53 μB per atom, changes by −2.15% when squeezed and by +1.82% when stretched, so d ln m/d ln V is 0.99. The net moment changes by −0.183 and +0.141 μB per formula unit."]}, "run_times": {"this_property": ["r²SCAN relaxation in a fixed cell, 3 runs (6 atoms, 11×11×11 k-mesh, spin-polarised, 3 steps): 7 to 15 s each on 16 vCPUs, summing to 35 s."]}}